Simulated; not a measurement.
{"formula": "TiCrFe", "space_group": "Amm2", "property": "relaxed structure and formation energy", "method": {"name": "r²SCAN", "program": "dft", "known_error": "On magnetic metals in our tests, it missed measured formation enthalpies by 0.08 eV per atom and volumes by 2% on average. Its competing phases and elements may have used any of our builds. Put on one zero, their energies agreed within 0.13 meV per atom in nine of ten, but about one magnetic run in fifty ended in another state."}, "notes": ["A learned potential took the relaxation's first steps, and DFT finished it. No distortion of lower symmetry was looked for, except any that an order of spins or orbitals brings, so the crystal may be unstable against one.", "The hull is built from a list of measured and predicted phases of these elements, in the same method. Most of those were relaxed by a learned potential and then loosely by DFT, which in a few left the potential's cell as it was.", "In our tests the cohesive energies of 22 transition metals missed by 0.4 eV per atom on average, and a compound carries its elements' errors in proportion.", "The states at the Fermi level are averaged over about 0.1 eV.", "A label such as Ti1 counts that element's sites, in the structure's order.", "Our list of phases has no other structure of this formula, so none was compared.", "r²SCAN puts the magnetic metals Cr, Fe and Co too low in energy beside many of their compounds, so one that has been made can seem unstable, most of all where that element is among its competing phases. In our tests, the formation energies of CoSb, Co₂P, Zr₂Co, HfCo₂, FeGe, FeSi and Cr₃Si lay about 0.1 to 0.2 eV per atom above measured ones, but those of Pt's alloys with Cr or Fe (CrPt₃, FePt, FePt₃ and Fe₃Pt) lay about as far below.", "r²SCAN can give a metal moments that are too large, or that the real one lacks, and can choose the wrong order."], "caution": "Some of these results are doubtful; see the notes after them.", "structure": {"cell": {"a": 7.748, "b": 4.823, "c": 8.437}, "sites": [["Ti", "4c", 0.1885, 0, 0], ["Ti", "4c", 0.3096, 0, 0.3329], ["Cr", "4c", 0.2436, 0, 0.6675], ["Cr", "4d", 0, 0.2422, 0.2522], ["Fe", "2a", 0, 0, 0.4972], ["Fe", "2b", 0.5, 0, 0.8366], ["Fe", "4e", 0.5, 0.2461, 0.082]], "relaxed_in": "r²SCAN", "before_relaxation": {"source": "a guess, made by putting other elements into another crystal's structure, and relaxing or resizing it with learned potentials", "space_group": "Amm2", "cell": {"a": 7.763, "b": 4.79, "c": 8.321}, "sites": [["Ti", "4c", 0.1894, 0, 0], ["Ti", "4c", 0.3127, 0, 0.3324], ["Cr", "4c", 0.2448, 0, 0.6666], ["Cr", "4d", 0, 0.2417, 0.2526], ["Fe", "2a", 0, 0, 0.4937], ["Fe", "2b", 0.5, 0, 0.8359], ["Fe", "4e", 0.5, 0.2465, 0.0817]]}}, "values": {"formation_energy_eV_per_atom": 0.002, "energy_above_hull_meV_per_atom": 154, "cohesive_energy_eV_per_atom": 4.28, "band_gap_eV": 0.0, "states_at_fermi_level_per_eV_per_atom": 0.74, "unenhanced_sommerfeld_coefficient_mJ_per_K2_per_mol_of_atoms": 1.75, "density_g_per_cm3": 6.56, "volume_Å3_per_atom": 13.14, "magnetic_order": "ferrimagnetic", "kind_of_order_is_decided_in_this_method": false, "net_moment_μB_per_formula_unit": 1.43, "dimensions_of_bonding": 3, "is_polar": true, "nearest_neighbours_Å": {"Cr–Cr": 2.34, "Cr–Fe": 2.37, "Fe–Fe": 2.37, "Ti–Cr": 2.75, "Ti–Fe": 2.77}, "neighbours": {"Ti1": "5 Fe (3 at 2.78 and 2 at 2.82 Å), 7 Cr (4 at 2.83 and 3 at 2.84 Å) and 4 Ti (1 at 2.92, 2 at 2.95 and 1 at 2.96 Å)", "Ti2": "5 Cr (2 at 2.75, 2 at 2.83 and 1 at 2.87 Å), 7 Fe at 2.77 to 2.85 Å and 4 Ti (3 at 2.95 and 1 at 2.96 Å)", "Cr1": "2 Cr at 2.37 Å, 4 Fe (1 at 2.37, 2 at 2.44 and 1 at 2.45 Å) and 6 Ti (4 at 2.83, 1 at 2.84 and 1 at 2.87 Å) [icosahedron]", "Cr2": "4 Cr (1 at 2.34, 2 at 2.37 and 1 at 2.49 Å), 2 Fe at 2.37 and 2.48 Å and 6 Ti (2 at 2.75, 2 at 2.83 and 2 at 2.84 Å) [icosahedron]", "Fe1": "6 Cr (4 at 2.37 and 2 at 2.48 Å) and 6 Ti (2 at 2.77 and 4 at 2.82 Å) [icosahedron]", "Fe2 and Fe3": "4 Fe at 2.37 to 2.47 Å, 2 Cr at 2.44 to 2.45 Å and 6 Ti at 2.78 to 2.85 Å [icosahedron]"}, "lowest_mixture_of_other_formulas": [{"formula": "TiFe", "space_group": "Pm-3m", "share_of_atoms": 0.667, "formation_energy_eV_per_atom": -0.228, "structure_is_from": "the Materials Project"}, {"formula": "Cr", "share_of_atoms": 0.333}], "energy_above_that_mixture_meV_per_atom": 154}, "notes_on_the_results": {"notes": ["The formation energy is relative to ω-Ti (lower in r²SCAN than its usual form), antiferromagnetic bcc Cr and ferromagnetic bcc Fe.", "The relaxed crystal is itself among the listed phases, one built by analogy with a form of TiCrMn.", "The magnetic order is undecided, since the lowest states are too close to rank with confidence."]}, "run_times": {"relaxation_and_ground_state": ["The learned potential PET-OMat, first guess at the structure, which DFT may not use (12 atoms): 11 s on 4 vCPUs (AMD EPYC).", "r²SCAN single point, 3 runs (12 atoms, spin-polarised): from 97 s (75 k-points) to 2.6 min (180 k-points, light settings) on 4 vCPUs (AMD EPYC), summing to 6.8 min.", "r²SCAN single point, 6 runs (12 atoms, 240 k-points, spin-polarised, light settings): 4.2 to 11 min each on 16 vCPUs, summing to 38 min.", "r²SCAN relaxation, 5 runs (12 atoms, spin-polarised): from 36 s (256 k-points, 7 steps) to 2.0 min (256 k-points, 14 steps) on 16 vCPUs, summing to 5.7 min.", "r²SCAN single point, 21 runs (12 atoms, light settings): from 20 s (240 k-points) to 73 s (240 k-points, spin-polarised) on 4 vCPUs (AMD EPYC), summing to 17 min.", "r²SCAN single point, 45 runs (spin-polarised): from 23 s to 1.9 min (both of those: 24 atoms, 120 k-points, light settings) on 16 vCPUs, summing to 35 min.", "r²SCAN single point with band energies (12 atoms, 600 k-points, bands at 262 k-points, spin-polarised): 81 s on 16 vCPUs (Intel Xeon).", "Together these used 23 vCPU-hours."]}}